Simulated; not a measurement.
{"formula": "KZnNpSe3", "space_group": "Cmcm", "property": "electric field gradients and quadrupole couplings", "method": {"name": "r²SCAN+rVV10", "program": "dft", "known_error": "In our tests on 74 crystals, none a known magnet or with a U, 83 quadrupole couplings lay typically 10% from the measured ones, but small ones can be far off, and in four salts with nearly degenerate d orbitals Fe's Mössbauer splittings were mostly 1.6 to 3 times too large."}, "notes": ["The gradients are for atoms at rest. Vzz is the tensor's principal value of largest size. A coupling is the size of eQVzz/h, for the isotope's tabulated quadrupole moment Q (Stone, IAEA, INDC(NDS)-0833, 2021). A site's number counts its element's sites in the structure's order.", "Spin–orbit coupling is left out, which can move the gradients at and beside Np. In our tests it moved some heavy elements' by next to nothing, and Bi's in Bi₂Se₃ by over half.", "The gradients are those of the magnetic state, whose order, uneven filling of the orbitals or slight distortion can give a site a gradient or an asymmetry that the structure's symmetry forbids. Where it makes a site's atoms differ, the largest is given. An NQR line leaves out the hyperfine field of that order, which would split it.", "The remaining notes are on the crystal's structure and ground state.", "A partly filled 5f shell has several states in r²SCAN, and a calculation can end in one that is up to 0.1 eV per atom above the lowest, with another gap and another ranking of the magnetic orders.", "The ground state's moments on neptunium are the spins alone, without the orbital moments that spin–orbit coupling brings. The real moments on neptunium, and their order, may be quite different, or they may vanish.", "r²SCAN puts the filled 5f levels of neptunium too high and the empty ones too low, so the real gap may be much wider than r²SCAN's.", "The ground state's two gaps alone don't show whether spin–orbit coupling has inverted the bands.", "With spin–orbit coupling a gap in r²SCAN+rVV10 is usually too narrow, unless the bands are inverted, so it needn't be nearer the real one than the gap without.", "r²SCAN+rVV10 can choose the wrong magnetic order, or give one to a crystal that really has none."], "caution": "The crystal's structure or ground state is in some doubt; see the notes after the results.", "values": {"sites": {"K": {"Vzz_1e21_V_per_m2": -0.3, "asymmetry": 0.24, "isotope": "39K", "quadrupole_coupling_size_MHz": 0.439, "highest_NQR_line_MHz": 0.221}, "Zn": {"Vzz_1e21_V_per_m2": -4.11, "asymmetry": 0.35, "Vzz_axis": "along c", "isotope": "67Zn", "quadrupole_coupling_size_MHz": 12.1, "highest_NQR_line_MHz": 3.56}, "Np": {"Vzz_1e21_V_per_m2": null}, "Se1": {"Vzz_1e21_V_per_m2": 14.3, "asymmetry": 0.72}, "Se2": {"Vzz_1e21_V_per_m2": 17.1, "asymmetry": 0.15}}}, "structure": {"cell": {"a": 4.192, "b": 14.322, "c": 11.179}, "sites": [["K", "4c", 0, 0.2542, 0.25], ["Zn", "4c", 0, 0.5388, 0.25], ["Np", "4a", 0, 0, 0], ["Se", "4c", 0, 0.9338, 0.25], ["Se", "8f", 0, 0.3676, 0.5696]], "relaxed_in": "r²SCAN+rVV10", "starting_structure": "a calculated one from the Alexandria database"}, "ground_state": {"method": "r²SCAN+rVV10", "program": "dft", "energy_above_hull_meV_per_atom": 24, "magnetic_order": "ferromagnetic", "kind_of_order_is_decided_in_this_method": false}, "notes_on_the_results": {"notes": ["In 10²¹ V/m², Vzz comes out as +14.2 (asymmetry 0.55) at Np. That isn't given as a value, since the f shell may be partly filled, and this calculation can't be relied on for which of its orbitals are filled.", "The remaining notes are on the crystal's structure and ground state.", "The magnetic order is undecided, since the lowest states are too close to rank with confidence."]}, "run_times": {"this_property": ["r²SCAN+rVV10 single point with electric field gradients (12 atoms, 160 k-points, spin-polarised): 1.7 min on 16 vCPUs (Intel Xeon)."]}}